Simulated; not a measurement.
{"formula": "KBaPSe4", "space_group": "Pnma", "property": "band gap", "method": {"name": "HSE06, without phonons or spin–orbit coupling, but for the values that name the coupling", "program": "dft", "known_error": "In our tests on 150 semiconductors to which it gave 1 to 4 eV, HSE06 missed the measured gap by 0.3 eV on average, and was up to about 1 eV too narrow in ionic ones."}, "structure": {"cell": {"a": 12.119, "b": 6.987, "c": 10.219}, "sites": [["K", "4c", 0.1211, 0.25, 0.1683], ["Ba", "4c", 0.1448, 0.25, 0.6156], ["P", "4c", 0.3206, 0.25, 0.897], ["Se", "4c", 0.4202, 0.25, 0.0788], ["Se", "4c", 0.4189, 0.25, 0.7154], ["Se", "8d", 0.2142, 0.5043, 0.893]], "relaxed_in": "r²SCAN+rVV10", "starting_structure": "a measured one from the Crystallography Open Database"}, "values": {"band_gap_eV": 2.05, "gap_type": "direct", "valence_top_at": "Γ", "conduction_bottom_at": "Γ", "least_direct_gap_eV": 2.05, "band_gap_with_spin_orbit_eV": 2.05}, "ground_state": {"method": "r²SCAN+rVV10", "program": "dft", "energy_above_hull_meV_per_atom": 0, "band_gap_eV": 1.44, "magnetic_order": "none"}, "notes_on_the_results": {"notes": ["Spin–orbit coupling doesn't change the gap in r²SCAN on this structure, and so is taken not to change HSE06's."]}, "run_times": {"this_property": ["HSE06 single point with band energies (28 atoms, 12 k-points, bands at 4 k-points): 56 s on 32 vCPUs (AMD EPYC).", "r²SCAN single point (28 atoms, 12 k-points): 17 s on 4 vCPUs (AMD EPYC 9R45).", "r²SCAN single point (28 atoms, 54 k-points): 17 s on 16 vCPUs (AMD EPYC).", "r²SCAN single point with band energies (28 atoms, 12 k-points, bands at 45 k-points): 31 s on 16 vCPUs (AMD EPYC).", "r²SCAN single point with band energies, 2 runs (28 atoms, 12 k-points): 27 s (bands at 9 k-points) and 65 s (bands at 6 k-points) on 4 vCPUs (Intel Xeon).", "r²SCAN+SOC single point with band energies (28 atoms, 12 k-points, with a search for the band edges over many further k-points): 73 s on 16 vCPUs (AMD EPYC).", "Together these used 69 vCPU-minutes.", "Of these, the runs added for a study of the band edges with spin–orbit coupling (methods run: r²SCAN, r²SCAN+SOC) used 40 vCPU-minutes.", "A calculation may also rest on runs that weren't added for it."]}}